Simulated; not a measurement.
{"formula": "MgXe2", "space_group": "P4/nmm", "property": "optical response and colour of a metal", "method": {"name": "r²SCAN+rVV10", "program": "dft", "known_error": "In our tests on 21 metals, its reflectance near 633 nm missed the measured one by 4 percentage points in the median, but by 19 to 28 in copper, TiN and AuAl₂, and in an earlier test by 38 in VN."}, "notes": ["The spectrum is that of independent particles, without local fields or spin–orbit coupling. The free electrons' damping isn't calculated, but taken as 0.1 eV. The transitions between bands are smeared by 0.1 eV, and their lifetimes, which would smooth peaks and dips, are left out.", "Local fields would change ε most for light polarised perpendicular to its layers.", "The lowest plasmon is taken as the first energy at which ε₁ rises through zero with an ε₂ under 2, or under 5 if that zero is sharp. The strongest peak of energy loss can lie far higher."], "caution": "The crystal's structure or ground state is in some doubt; see the notes after the results.", "structure": {"origin_choice": 2, "cell": {"a": 3.944, "c": 18.958}, "sites": [["Mg", "2c", 0.25, 0.25, 0.0339], ["Xe", "2c", 0.25, 0.25, 0.4133], ["Xe", "2c", 0.25, 0.25, 0.7604]], "relaxed_in": "r²SCAN+rVV10", "starting_structure": "a calculated one from the Open Quantum Materials Database"}, "values": {"unscreened_plasma_energy_of_free_electrons_eV": 2.06, "least_unscreened_plasma_energy_over_polarisations_eV": 0.0, "polarisation_of_plasmon_and_onset": "across c", "lowest_plasmon_eV": 2.9, "interband_onset_eV": null, "width_of_clear_window_above_plasmon_eV": 5.13, "reflectance_percent": {"450 nm": 45, "550 nm": 57, "633 nm": 59, "650 nm": 59}, "permittivity_at_633_nm": {"ε1": -0.42, "ε2": 0.48}, "interband_ε2": {"0.5 eV": 16, "0.75 eV": 25, "1 eV": 5.1, "1.25 eV": 2.2, "1.5 eV": 1.1, "2 eV": 0.39, "3 eV": 3.0, "5 eV": 0.14}, "plasmonic_quality_−ε1/ε2_at_633_nm": 0.88, "colour_CIELAB": {"L*": 80, "a*": -4, "b*": 13, "C*": 13}, "sunlight_absorbed_by_an_opaque_piece_percent": 46, "daylight_through_a_10_nm_film_percent": 82, "width_of_hyperbolic_range_eV": 2.0, "absorption_of_a_small_sphere_in_water_um2_per_um3": {"400 to 700 nm": 35, "700 to 1350 nm": 15}, "mean_interband_ε2_from_800_to_2500_nm": 9.5}, "ground_state": {"method": "r²SCAN+rVV10", "program": "dft", "energy_above_hull_meV_per_atom": 306, "magnetic_order": "none"}, "notes_on_the_results": {"notes": ["A reflectance is a flat surface's at normal incidence, and the colour is that of its mirror reflection in daylight. They and ε are means over polarisations. The film is free-standing, and the sunlight is AM1.5G. The sphere is far smaller than the wavelength, and a value for a range is a mean over photon energy.", "The crystal is so anisotropic that the film is calculated from the whole tensor of ε, and not from its mean. The film's value is the daylight that passes through flat grains which are much wider than the wavelength, averaged over all their orientations, for unpolarised light that falls face on. A single crystal 10 nm thick would pass 64 to 93%, depending on its orientation. A film whose grains are far smaller than its thickness would pass 79%, by Bruggeman's effective medium. We haven't tested either model of the grains against a measured film, and grains of a size between them can give a value outside both.", "The free electrons' plasma energy is 2.06 eV (2.5 across c and 0.0 along c). The plasmon is given for light polarised across c, where the crystal conducts best. With the transitions between bands, the lowest plasmon lies at 2.90 eV, where that polarisation's ε₁ rises through zero and ε₂, with the free electrons' part, is 0.18. By axis, the lowest plasmons are: 2.90 eV across c and 3.32 eV along c.", "Up to 8 eV, the mean ε₂ of the transitions between bands has local peaks of 4.4 at 3.1 eV and 3.4 at 3.9 eV. For light polarised across c, the ε₂ of the transitions between bands is already over 1 at 0.3 eV, the lowest energy that is looked at, so no onset is given. But it falls under 1 higher up. Counting only energies below 5 eV, it stays there longest from 1.74 eV, and that stretch ends at 8.03 eV. It stays under 1 from the plasmon up to 8.03 eV, which is a clear window of 5.13 eV.", "At 633 nm, by axis, ε is −3.0 + 0.71i across c and 4.7 + 0.00i along c. Depending on the polarisation, it reflects 82% across c and 14% along c, a contrast of 68 points.", "Between 0.5 and 5 eV, a small sphere of it in water absorbs with its most prominent peak at 1.89 eV, where its cross-section for each volume is 161 μm² per μm³ and ε is −3.4 + 0.81i for the polarisation that absorbs most. The sphere's plasmon needs ε₁ near −3.5 and a small ε₂.", "From 0.79 eV to 2.79 eV the crystal is hyperbolic: ε₁ is negative for one polarisation and positive for another, and in both larger in size than ε₂. The loss matters least at 1.96 eV, where ε is −3.0 + 0.71i across c and 4.7 + 0.00i along c. Its lower end is set by the negative ε₁, and just beyond it ε is −30 + 32i across c. Its upper end is set by the negative ε₁, and just beyond it ε is −0.19 + 0.20i across c. The next widest such range is from 4.07 to 4.45 eV.", "The remaining notes are on the crystal's structure and ground state.", "The crystal's relaxation moved far from the starting structure."]}, "run_times": {"this_property": ["r²SCAN+rVV10 single point with independent-particle optics (6 atoms, 256 k-points, 128-point k-mesh for the optics, 103 bands, k·p interpolation between the k-points): 88 s on 4 vCPUs (Intel Xeon)."]}}